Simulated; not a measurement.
{"series": "Wet etching of SiH₂(OH)–SiH₂BH₃⁻, with 3 further water molecules", "what_changes": "the etchant", "about": "These values are gathered from the members' own records, and the series may have further members that aren't given here. A pair of members is compared in the methods that have both. The methods disagree on it if two put it in opposite orders, each by more than any stated margin, and it's otherwise too close to tell if one is within that margin. Signs are counted likewise. A percentage is null where the mean size is within the margin. Agreement between methods doesn't show that they're right.", "quantities": [{"quantity": "the free-energy barrier at 25 °C, in kJ/mol, as the largest rise from the separate reactants, their complex or an intermediate", "methods_and_checks": ["Each cluster is a free molecule, whose name gives the bond that breaks after a dash, or as atoms 1 and 2 of its SMILES, and one step's rate isn't a film's etch rate. The functionals' values are def2-TZVPD single points by PySCF 2.15.1, in SMD water unless another continuum is named, on B3LYP-D4's structures, which a learned potential proposed, and with B3LYP-D4's vibrations. Any CCSD(T) is Psi4 1.11's DLPNO, with MP2's correction to the basis limit and ωB97M-V's solvation. The separate reactants are the cluster alone, and the etchant with its waters, each at 1 mol/L but for water, which is pure. Every method's barrier is along the path whose top is the lowest found by ωB97M-V, though it may start from a minimum beside that path, and every method's highest free energy is on that same path, which needn't be the lowest by the other methods. These calculations missed their check against measurements. ωB97M-V's barriers are 13 kJ/mol (17%) off on average for molecules in water, and order 49 of 53 clearly different pairs rightly, but its differences are about as far off as the measured ones are large. Against films' etch rates it's 27 kJ/mol (30%) off for Si, Ge and their compounds, and 44 (54%) too low for metals' oxides. It orders only 24 of 35 clear pairs of films rightly, and wrongly makes nitride faster than silica in dilute HF, and Ge slower than Si in H₂O₂.", {"for": ["OH⁻"], "about": "Water's own path also runs in such a bath, so a barrier above water's doesn't mean that this etchant slows the step."}, {"for": ["H₂O₂, as an oxidant", "HO₂⁻, as an oxidant", "peracetic acid, as an oxidant"], "about": "In our oxidations by peroxides, ωB97M-V is on average 14 kJ/mol (about 12% of the barrier) above CCSD(T) at 100 highest saddles whose O–O is over 1.7 Å, by up to 49, but on average level with it at 292 shorter ones. So a barrier with a long O–O is probably too high, and its choice between two mechanisms with unlike O–O lengths is unreliable."}, {"for": ["H₂O₂, as an oxidant", "HO₂⁻, as an oxidant", "peracetic acid, as an oxidant"], "about": "The products' complex is the lowest oxidised form that was found, which may lie further steps beyond the last saddle."}], "members": [{"member": "water", "note": "Direct.", "ωB97M-V": 176.7, "PBE0-D3(BJ)": 166.1, "r²SCAN-D4": 162.3, "LC-ωPBE-D3(BJ)": 188.8, "CCSD(T)": 185.0, "ωB97M-V in C-PCM": 183.7}, {"member": "OH⁻", "note": "Associative. Its record lists a doubt.", "ωB97M-V": 91.5, "PBE0-D3(BJ)": 94.5, "r²SCAN-D4": 93.9, "LC-ωPBE-D3(BJ)": 107.3, "CCSD(T)": 95.9, "ωB97M-V in C-PCM": 91.3}, {"member": "HF", "note": "Associative.", "ωB97M-V": 136.8, "PBE0-D3(BJ)": 130.5, "r²SCAN-D4": 120.5, "LC-ωPBE-D3(BJ)": 146.2, "CCSD(T)": 144.2, "ωB97M-V in C-PCM": 140.2}, {"member": "F⁻", "note": "Associative. Its record lists a doubt.", "ωB97M-V": 126.2, "PBE0-D3(BJ)": 127.7, "r²SCAN-D4": 115.2, "LC-ωPBE-D3(BJ)": 147.4, "CCSD(T)": 130.6, "ωB97M-V in C-PCM": 120.8}, {"member": "HF₂⁻", "note": "Associative. Its record lists a doubt.", "ωB97M-V": 142.8, "PBE0-D3(BJ)": 135.8, "r²SCAN-D4": 121.5, "LC-ωPBE-D3(BJ)": 155.1, "CCSD(T)": 155.5, "ωB97M-V in C-PCM": 146.0}, {"member": "H₂O₂, as an oxidant", "note": "Oxidation in several steps.", "ωB97M-V": 124.4, "PBE0-D3(BJ)": 110.0, "r²SCAN-D4": 88.8, "LC-ωPBE-D3(BJ)": 146.0, "CCSD(T)": 120.8, "ωB97M-V in C-PCM": 122.5}, {"member": "HO₂⁻, as an oxidant", "note": "Oxidation in several steps. Its record lists a doubt.", "ωB97M-V": 67.3, "PBE0-D3(BJ)": 56.3, "r²SCAN-D4": 42.4, "LC-ωPBE-D3(BJ)": 93.7, "CCSD(T)": 55.6, "ωB97M-V in C-PCM": 62.6}, {"member": "peracetic acid, as an oxidant", "note": "Oxidation in several steps.", "ωB97M-V": 96.5, "PBE0-D3(BJ)": 89.9, "LC-ωPBE-D3(BJ)": 112.4, "ωB97M-V in C-PCM": 99.2}]}, {"quantity": "the path's highest free energy above the separate reactants at 25 °C, in kJ/mol", "methods_and_checks": ["Each cluster is a free molecule, whose name gives the bond that breaks after a dash, or as atoms 1 and 2 of its SMILES, and one step's rate isn't a film's etch rate. The functionals' values are def2-TZVPD single points by PySCF 2.15.1, in SMD water unless another continuum is named, on B3LYP-D4's structures, which a learned potential proposed, and with B3LYP-D4's vibrations. Any CCSD(T) is Psi4 1.11's DLPNO, with MP2's correction to the basis limit and ωB97M-V's solvation. The separate reactants are the cluster alone, and the etchant with its waters, each at 1 mol/L but for water, which is pure. Every method's barrier is along the path whose top is the lowest found by ωB97M-V, though it may start from a minimum beside that path, and every method's highest free energy is on that same path, which needn't be the lowest by the other methods. These calculations missed their check against measurements. ωB97M-V's barriers are 13 kJ/mol (17%) off on average for molecules in water, and order 49 of 53 clearly different pairs rightly, but its differences are about as far off as the measured ones are large. Against films' etch rates it's 27 kJ/mol (30%) off for Si, Ge and their compounds, and 44 (54%) too low for metals' oxides. It orders only 24 of 35 clear pairs of films rightly, and wrongly makes nitride faster than silica in dilute HF, and Ge slower than Si in H₂O₂.", {"for": ["OH⁻"], "about": "Water's own path also runs in such a bath, so a barrier above water's doesn't mean that this etchant slows the step."}, {"for": ["H₂O₂, as an oxidant", "HO₂⁻, as an oxidant", "peracetic acid, as an oxidant"], "about": "In our oxidations by peroxides, ωB97M-V is on average 14 kJ/mol (about 12% of the barrier) above CCSD(T) at 100 highest saddles whose O–O is over 1.7 Å, by up to 49, but on average level with it at 292 shorter ones. So a barrier with a long O–O is probably too high, and its choice between two mechanisms with unlike O–O lengths is unreliable."}, {"for": ["H₂O₂, as an oxidant", "HO₂⁻, as an oxidant", "peracetic acid, as an oxidant"], "about": "The products' complex is the lowest oxidised form that was found, which may lie further steps beyond the last saddle."}], "members": [{"member": "water", "ωB97M-V": 176.7, "PBE0-D3(BJ)": 166.1, "r²SCAN-D4": 162.3, "LC-ωPBE-D3(BJ)": 188.8, "CCSD(T)": 185.0, "ωB97M-V in C-PCM": 183.7}, {"member": "OH⁻", "ωB97M-V": 91.5, "PBE0-D3(BJ)": 94.5, "r²SCAN-D4": 92.0, "LC-ωPBE-D3(BJ)": 107.3, "CCSD(T)": 95.9, "ωB97M-V in C-PCM": 91.3}, {"member": "HF", "ωB97M-V": 136.8, "PBE0-D3(BJ)": 130.5, "r²SCAN-D4": 120.5, "LC-ωPBE-D3(BJ)": 146.2, "CCSD(T)": 144.2, "ωB97M-V in C-PCM": 140.2}, {"member": "F⁻", "ωB97M-V": 126.2, "PBE0-D3(BJ)": 127.7, "r²SCAN-D4": 115.2, "LC-ωPBE-D3(BJ)": 147.4, "CCSD(T)": 130.6, "ωB97M-V in C-PCM": 120.8}, {"member": "HF₂⁻", "ωB97M-V": 142.8, "PBE0-D3(BJ)": 135.8, "r²SCAN-D4": 121.5, "LC-ωPBE-D3(BJ)": 155.1, "CCSD(T)": 155.5, "ωB97M-V in C-PCM": 146.0}, {"member": "H₂O₂, as an oxidant", "ωB97M-V": 124.4, "PBE0-D3(BJ)": 110.0, "r²SCAN-D4": 88.8, "LC-ωPBE-D3(BJ)": 146.0, "CCSD(T)": 120.8, "ωB97M-V in C-PCM": 122.5}, {"member": "HO₂⁻, as an oxidant", "ωB97M-V": 67.3, "PBE0-D3(BJ)": 56.3, "r²SCAN-D4": 42.4, "LC-ωPBE-D3(BJ)": 93.7, "CCSD(T)": 55.6, "ωB97M-V in C-PCM": 62.6}, {"member": "peracetic acid, as an oxidant", "ωB97M-V": 96.5, "PBE0-D3(BJ)": 89.9, "LC-ωPBE-D3(BJ)": 112.4, "ωB97M-V in C-PCM": 99.2}]}, {"quantity": "the free energy of the whole reaction with the neutral reagent, between separate molecules with no explicit water at 25 °C, in kJ/mol", "methods_and_checks": ["Each cluster is a free molecule, whose name gives the bond that breaks after a dash, or as atoms 1 and 2 of its SMILES, and one step's rate isn't a film's etch rate. The functionals' values are def2-TZVPD single points by PySCF 2.15.1, in SMD water unless another continuum is named, on B3LYP-D4's structures, which a learned potential proposed, and with B3LYP-D4's vibrations. Any CCSD(T) is Psi4 1.11's DLPNO, with MP2's correction to the basis limit and ωB97M-V's solvation. The separate reactants are the cluster alone, and the etchant with its waters, each at 1 mol/L but for water, which is pure.", "Against eight measured equilibria, ωB97M-V's net reactions are 28 kJ/mol (109%) too favourable for the four in which HF replaces a borate's OH, and 6 (47%) off on average for the rest.", {"for": ["HF"], "about": "Against the NBS tables (Wagman et al., J. Phys. Chem. Ref. Data 11, Suppl. 2, 1982), ωB97M-V in SMD hydrates a lone HF 14 kJ/mol (43%) too weakly, and a water 4 kJ/mol (16%) too strongly, which by itself makes the side with HF too high."}], "members": [{"member": "water", "ωB97M-V": -113.9, "PBE0-D3(BJ)": -93.5, "r²SCAN-D4": -106.9, "LC-ωPBE-D3(BJ)": -100.8, "CCSD(T)": -109.3, "ωB97M-V in C-PCM": -118.2}, {"member": "HF", "ωB97M-V": -147.7, "PBE0-D3(BJ)": -125.6, "r²SCAN-D4": -142.2, "LC-ωPBE-D3(BJ)": -133.6, "CCSD(T)": -143.4, "ωB97M-V in C-PCM": -149.6}, {"member": "H₂O₂, as an oxidant", "ωB97M-V": -533.8, "PBE0-D3(BJ)": -506.8, "r²SCAN-D4": -521.6, "LC-ωPBE-D3(BJ)": -522.5, "CCSD(T)": -542.2, "ωB97M-V in C-PCM": -536.7}, {"member": "peracetic acid, as an oxidant", "ωB97M-V": -537.1, "PBE0-D3(BJ)": -507.8, "r²SCAN-D4": -515.4, "LC-ωPBE-D3(BJ)": -526.9, "CCSD(T)": -542.8, "ωB97M-V in C-PCM": -538.2}], "agreement": {"margin": 4.0, "all methods": {"on_each_member's_sign": {"agree": 4, "disagree": 0}, "on_each_pair's_order": {"agree": 5, "disagree": 1}}, "PBE0-D3(BJ) against ωB97M-V": {"on_each_member's_sign": {"agree": 4, "disagree": 0}, "on_each_pair's_order": {"agree": 5, "disagree": 0, "too_close_to_tell": 1}, "mean_difference": 24.7, "mean_absolute_difference_as_percent_of_the_mean_size": 7.4, "mean_absolute_difference_in_changes_between_members_as_percent_of_their_mean_size": 1.9}, "r²SCAN-D4 against ωB97M-V": {"on_each_member's_sign": {"agree": 4, "disagree": 0}, "on_each_pair's_order": {"agree": 5, "disagree": 0, "too_close_to_tell": 1}, "mean_difference": 11.6, "mean_absolute_difference_as_percent_of_the_mean_size": 3.5, "mean_absolute_difference_in_changes_between_members_as_percent_of_their_mean_size": 3.2}, "LC-ωPBE-D3(BJ) against ωB97M-V": {"on_each_member's_sign": {"agree": 4, "disagree": 0}, "on_each_pair's_order": {"agree": 5, "disagree": 0, "too_close_to_tell": 1}, "mean_difference": 12.2, "mean_absolute_difference_as_percent_of_the_mean_size": 3.7, "mean_absolute_difference_in_changes_between_members_as_percent_of_their_mean_size": 0.8}, "CCSD(T) against ωB97M-V": {"on_each_member's_sign": {"agree": 4, "disagree": 0}, "on_each_pair's_order": {"agree": 5, "disagree": 0, "too_close_to_tell": 1}, "mean_difference": -1.3, "mean_absolute_difference_as_percent_of_the_mean_size": 1.7, "mean_absolute_difference_in_changes_between_members_as_percent_of_their_mean_size": 3.0}, "ωB97M-V in C-PCM against ωB97M-V": {"on_each_member's_sign": {"agree": 4, "disagree": 0}, "on_each_pair's_order": {"agree": 5, "disagree": 0, "too_close_to_tell": 1}, "mean_difference": -2.55, "mean_absolute_difference_as_percent_of_the_mean_size": 0.8, "mean_absolute_difference_in_changes_between_members_as_percent_of_their_mean_size": 0.6}}}]}